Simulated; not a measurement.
{"formula": "CsPr(SeO4)2", "space_group": "P-3", "property": "effective masses", "method": {"name": "r²SCAN without spin–orbit coupling or phonons, as the bare bands' conductivity masses, averaged over each edge's carriers at 300 K", "program": "Our DFT code and BoltzTraP2 26.3.1"}, "notes": ["A carrier's mass is the harmonic mean over directions.", "The distance to the next band is the least at one k-point, among the states within 0.1 eV of the edge.", "Real 4f levels, which are left out, can lie within the gap, and then take the place of a band edge.", "The remaining notes are on the crystal's structure and ground state.", "Pr is calculated as trivalent, with its 4f electrons held in the core, so their moment and levels are left out. Its PAW file is pslibrary's, regenerated with an added f projector that was set by agreement with VASP.", "Pr's filled 4f level can really lie above the anions' bands, and narrow the gap greatly.", "The gap in r²SCAN is usually too narrow, unless a real 4f level lies inside it."], "caution": "Some of these results are doubtful; see the notes after them.", "structure": {"cell": {"a": 5.587, "c": 9.031}, "sites": [["Cs", "1a", 0, 0, 0], ["Pr", "1b", 0, 0, 0.5], ["Se", "2d", "1/3", "2/3", 0.2704], ["O", "2d", "1/3", "2/3", 0.0916], ["O", "6g", 0.0878, 0.3675, 0.3358]], "relaxed_in": "r²SCAN", "starting_structure": "a calculated one from the Alexandria database"}, "values": {"electron_mass_mₑ": 0.63, "electron_masses_by_direction_mₑ": {"in the ab plane": 0.61, "along c": 0.68}, "electron_density_of_states_mass_mₑ": 0.61, "effective_density_of_conduction_states_at_300_K_per_cm3": 1.2e+19, "conduction_bottom_at": "Γ", "distance_to_the_next_conduction_band_eV": 1.09, "hole_mass_mₑ": 6.2, "hole_masses_by_direction_mₑ": {"in the ab plane": 6.1, "along c": 6.4}, "hole_density_of_states_mass_mₑ": 9.9, "effective_density_of_valence_states_at_300_K_per_cm3": 7.8e+20, "valence_top_at": "Γ", "distance_to_the_next_valence_band_eV": 0.0}, "ground_state": {"method": "r²SCAN", "program": "our DFT code", "energy_above_hull_meV_per_atom": 49, "magnetic_order_without_4f_moments": "none"}, "notes_on_the_results": {"notes": ["Two bands meet at the valence top, to within 5 meV.", "The remaining notes are on the crystal's structure and ground state.", "The crystal lies 49 meV per atom above another structure of this formula, one built by analogy with a form of RbPrSe₂O₈, in space group P2_1/c."], "on_the_method": {"known_error": "We have no test on bands as narrow as its holes', whose masses depend strongly on the functional, and whose real carriers often hop as small polarons."}}, "run_times": {"this_property": ["Our DFT code, r²SCAN single point with band energies (12 atoms, 48 k-points, bands at 52 k-points): 25 s on 4 vCPUs (Intel Xeon).", "Our DFT code, r²SCAN single point with band energies, 4 runs (12 atoms, 48 k-points): from 5 s (bands at 112 k-points) to 12 s (bands at 320 k-points) on 16 vCPUs, summing to 35 s.", "BoltzTraP2, band interpolation and Boltzmann transport (12 atoms, 7 bands, 413 irreducible k-points): 9 s on 4 vCPUs (AMD EPYC).", "Together these used 12 vCPU-minutes."]}}